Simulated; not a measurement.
{"formula": "Co2Sn3", "space_group": "P6_3/mmc", "property": "orbital make-up of the electronic states", "method": {"name": "r²SCAN, with Löwdin's projections of the states", "program": "our DFT code", "known_error": "In our tests on 61 crystals, our DFT code and VASP agreed within 0.05 eV on a centre and 1 point on a share nine times in ten, but another choice of orbitals often changes a share by 10 to 60% of itself, and typically moves a centre by 0.1 eV, or by 0.3 for an early metal's d and 0.7 for a metal's p."}, "notes": ["Our DFT code projects the states on free atoms' orbitals, made orthogonal by Löwdin's method, and our own script averages over energy, so counts and shares are approximate.", "A shell's centre is the mean energy of the middle 80% of its filled states, over all its element's atoms, and its marks are the means around their 10% and 90% points. Its count includes its share of the bonds, so a formally empty shell has one too.", "Energies are from the Fermi level, and states are counted down to −12 eV, or −17 for Sn 5s and Sn 5p. A shell may have gaps between its marks, so its centre is a mean and needn't be a level. Weight in a distant band can pull a mark far out, and the centre too.", "Densities of states are of both spins, and are converged to about 5%, except beside narrow peaks and in dips. Those at the Fermi level are averaged over about 0.1 eV, so beside a steep edge they take in its tail.", "The rest of the states lies in shells that aren't named, such as most elements' outer s, or in no orbital, as between the atoms. Most metals' empty p shells aren't projected on, so their neighbours' counts and shares take in part of that weight.", "These states are calculated without spin–orbit coupling, which would split Sn 5p.", "The remaining notes are on the crystal's structure and ground state.", "r²SCAN puts the magnetic metals Cr, Fe and Co too low in energy beside many of their compounds, so one that has been made can seem unstable, most of all where that element is among its competing phases. r²SCAN puts grey tin, the reference for Sn, about 0.1 eV per atom too far below white tin, the metal (against the real difference in Mehl et al., arXiv:2010.07168). So a metal's formation energy can be about 0.1 eV too high for each Sn atom, as our fit to measured intermetallics also finds, with a wide scatter. That changes its energy above the hull only where elemental Sn is a competing phase.", "r²SCAN can give a metal moments that are too large, or that the real one lacks, and can choose the wrong order."], "values": {"filled_shells": {"Co 3d": {"electrons_per_atom": 8.0, "centre_eV": -1.73, "lower_mark_eV": -3.3, "upper_mark_eV": -0.5}, "Sn 5s": {"electrons_per_atom": 1.5, "centre_eV": -7.35, "lower_mark_eV": -10.2, "upper_mark_eV": -2.6}, "Sn 5p": {"electrons_per_atom": 2.7, "centre_eV": -3.4, "lower_mark_eV": -8.0, "upper_mark_eV": -0.7}}, "states_at_the_fermi_level_per_eV_per_atom": 0.34, "mean_states_per_eV_per_atom_in_ranges_from_the_fermi_level": {"−1.5 to 0 eV": 1.19, "−0.3 to 0 eV": 0.62, "0 to 0.3 eV": 0.29, "0 to 1.5 eV": 0.45}, "shares_at_the_fermi_level_percent": {"Co 3d": 53, "Sn 5p": 36, "Sn 5s": 5, "the rest": 7}, "states_at_the_fermi_level_per_eV_per_atom_of_its_element": {"Co 3d": 0.44, "Sn 5s": 0.027, "Sn 5p": 0.2}}, "structure": {"cell": {"a": 4.19, "c": 12.395}, "sites": [["Co", "4f", "1/3", "2/3", 0.1556], ["Sn", "2b", 0, 0, 0.25], ["Sn", "4f", "1/3", "2/3", 0.5701]], "relaxed_in": "r²SCAN", "starting_structure": "a calculated one from the Alexandria database"}, "ground_state": {"method": "r²SCAN", "program": "our DFT code", "energy_above_hull_meV_per_atom": 89, "magnetic_order": "antiferromagnetic"}, "notes_on_the_results": {"notes": ["Within 1.5 eV of the Fermi level the density of states, per eV and atom and averaged over about 0.1 eV, is highest (1.67) at the lower end of that range. Within 1.5 eV of the Fermi level it is lowest (0.27) at +0.35 eV."]}, "run_times": {"this_property": ["Our DFT code, r²SCAN single point with density of states (10 atoms, 300 k-points, 1,944-point k-mesh for the density of states, spin-polarised): 61 s on 16 vCPUs (AMD EPYC)."]}}